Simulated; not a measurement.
{"formula": "Sr4NiRu3O12", "space_group": "Im-3m", "property": "magnetic moments under pressure", "method": {"name": "r²SCAN+U (U = 2.4 eV on Ni), from cells of slightly less and more volume with the shape and atoms relaxed, at 0 K", "program": "dft", "known_error": "In our tests of r²SCAN on three strongly magnetic metals, the net moment's fall with pressure was within 12% of the measured one in two of them, but three times too small in YFe₂, and in 29 crystals whose d ln m/d ln V was 1 or more, another meta-GGA found no magnetic order in half, and typically differed by a factor of two in the rest."}, "notes": ["The remaining notes are on the crystal's structure and ground state.", "r²SCAN+U can choose the wrong magnetic order, or give one to a crystal that really has none."], "caution": "Some of these results are doubtful; see the notes after them.", "structure": {"cell": {"a": 7.857}, "sites": [["Sr", "8c", 0.25, 0.25, 0.25], ["Ni", "2a", 0, 0, 0], ["Ru", "6b", 0, 0.5, 0.5], ["O", "12d", 0.25, 0, 0.5], ["O", "12e", 0.257, 0, 0]], "relaxed_in": "r²SCAN+U (U = 2.4 eV on Ni)", "starting_structure": "a calculated one from the Alexandria database"}, "values": {"log_moment_slope_with_log_volume": 0.51, "hydrostatic_bulk_modulus_GPa": 167}, "ground_state": {"method": "r²SCAN+U", "program": "dft", "energy_above_hull_meV_per_atom": 35, "magnetic_order": "antiferromagnetic"}, "notes_on_the_results": {"notes": ["With 2% less and more volume (steps of 0.02 in ln V), and the shape and atoms relaxed, in the same magnetic order, the pressure changes by +3.54 and −3.16 GPa, which is a bulk modulus of 167 GPa.", "The integral of the spin density's size, which is 0.44 μB per atom, changes by −0.86% when squeezed and by +1.18% when stretched, so d ln m/d ln V is 0.51.", "Its elastic constants didn't settle whether the structure is mechanically stable, and these results are for it with its symmetry kept.", "The remaining notes are on the crystal's structure and ground state.", "The ground state's Fermi level lies about 0.4 eV above a gap of about 0.3 eV, with 2 electrons between them for every 40 atoms.", "The crystal comes out as a metal with its U, which suits insulators: a U favours moments, and an order of charges or orbitals that would open a gap can be missed.", "The ground state leaves out spin–orbit coupling, which is strong on Ru, and can change or remove the moments, and with them the order and any gap."]}, "run_times": {"this_property": ["r²SCAN+U relaxation in a fixed cell, 3 runs (40 atoms, 256 k-points, spin-polarised): from 32 s (1 step) to 89 s (3 steps) on 16 vCPUs (Intel Xeon), summing to 3.5 min."]}}